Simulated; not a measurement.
{"material": "amorphous SiO₂/largely crystalline HfO₂ with an oxide layer of 50% Ga and 50% Sr", "family": "dipole layers between amorphous silica and largely crystalline hafnia", "design": {"dopant": "Sr", "codopant": "Ga", "share": 50}, "added_cations_1e14_per_cm2": {"Ga": 3.63, "Sr": 3.63}, "method": "Learned potentials made this structure. NEP89 quenched the two films, and PET-MAD relaxed them, and then, with every mass set to 25 u, melted the middle of the stack at 5000 K, held it at 3200 K for 4.5 ps, cooled it to 1400 K in 9 ps and then to 100 K, and relaxed it. r²SCAN at 500 eV (PAW, Γ point, dipole correction) then relaxed it for up to 12 steps, towards 0.12 eV/Å. Atoms tagged 0 stayed where the potentials put them, and those tagged 2 moved as one body. The undoped stacks' and crystalline oxides' values were calculated beforehand in the DFT code, with the same PAW files. A threshold shift is the vacuum step of a blank, which is the same stack with a layer of HfO₂, less this stack's.", "check_against_measurements": "This method missed its check: for six elements, differences between mean shifts were 0.32 V off, where 0.25 was allowed and predicting no change gives 0.44. That supports a large change's direction, and not its size. The other quantities are unchecked. No measured shift was compared for Ga. Measured with Sr alone, in other stacks: the most negative of five caps of unknown dose (Kirsch et al., Applied Physics Letters, 2008), whose shifts were 0.25 to 0.6 V in size (Sivasubramani et al., VLSI Symposium 2007).", "limits": "There is no silicon channel, gate metal or fixed charge, and the layer was put at the interface by hand. The potentials have no explicit long-range electrostatics. PET-MAD's energies favour large dipoles more than r²SCAN's do, so it probably exaggerates differences between layers. The slab's free faces can set its gap. The melt's height is fixed by an assumed volume for each oxide, which the added thickness mostly repeats.", "note": "This is one small glass. Its step scatters from glass to glass by 0.6 to 1.2 V, depending on the layer, so only the mean of many is a prediction. A state's shares are as the DFT code divides it among the atoms, and another division would give other shares.", "zero_of_the_shifts": "The blank only adds HfO₂ to HfO₂, which should shift nothing, yet its vacuum step lies 0.26 ± 0.05 V from that of the stack with no layer, for an unknown cause. So the zero of these shifts is unsure by about that much, and those from the blank were mostly more negative than the measured ones.", "threshold_shift_of_all_cells_V": {"mean": -0.615, "standard_error": 0.08, "cells": 128, "mean_from_the_stack_with_no_layer": -0.35}, "r2SCAN": {"vacuum_step_hafnia_less_silica_eV": -2.051, "slab_gap_eV": 3.138, "highest_filled_state_shares": {"O": 0.92, "Si": 0.05, "Hf": 0.0, "Sr": 0.02, "Ga": 0.0}, "lowest_empty_state_shares": {"O": 0.4, "Si": 0.0, "Hf": 0.6, "Sr": 0.0, "Ga": 0.0}, "threshold_shift_V": 1.082, "largest_force_left_eV_per_angstrom": 0.107, "dopants": {"Ga": {"effective_coordination_number": 4.26, "oxygen_bond_angstrom": 1.881, "share_of_its_oxygens_on_Si": 0.25, "share_of_its_oxygens_on_Hf": 0.69}, "Sr": {"effective_coordination_number": 5.57, "oxygen_bond_angstrom": 2.543, "share_of_its_oxygens_on_Si": 0.54, "share_of_its_oxygens_on_Hf": 0.5}}, "Si_O_Si_bridges": 42, "oxygens_on_one_Si": 12, "O_O_bonds": 0}, "structure_from_the_learned_potentials": {"cell_angstrom": [10.5, 10.5, 29.0], "elements": "O O O Si O O Si O O Si Si Si O O Si Si O Si O Si O Si Si Si O O Si O Si O O O Si Si O O Si O O Si O O Si O O O O O O O O O O Si O Si Si O O Si O O O O O O O O Si O O O O Hf Hf O O O O O O O O Hf Hf O O Hf O O O Hf O O O O Hf Hf O O O O Hf O Hf O O O Hf O Hf Hf O O O O O Hf Hf Hf O O O Hf Hf O O Hf O Hf O O O Hf O Hf O O O O Hf O Hf O Sr Ga O O O O O Ga O O Sr Sr O Ga O O Sr Ga", "tags": "011011110011110001000010000011011101011110111101000011001110011110001010212112212221211212111111112222111222212212111221122122111222221121122211111111111111111111", "positions_angstrom": [[9.99, 1.163, 5.539], [7.375, 0.941, 11.031], [3.422, 3.226, 13.122], [6.334, 0.602, 7.329], [10.332, 8.204, 9.466], [6.114, 10.491, 13.032], [6.682, 3.994, 12.109], [1.077, 2.245, 13.675], [8.33, 4.993, 8.032], [7.31, 4.896, 9.296], [1.125, 2.843, 9.04], [4.275, 8.658, 9.99], [7.881, 8.897, 10.405], [0.382, 3.329, 10.355], [10.016, 8.405, 7.92], [2.273, 7.023, 7.149], [2.165, 5.665, 6.251], [7.682, 7.469, 11.075], [5.89, 4.426, 8.616], [10.462, 2.546, 6.328], [2.137, 4.033, 8.321], [7.879, 7.685, 6.106], [3.769, 4.769, 12.574], [8.198, 4.75, 6.415], [9.816, 9.944, 7.419], [5.176, 10.099, 6.777], [4.969, 8.501, 6.999], [7.59, 0.715, 6.311], [6.025, 1.125, 11.85], [7.107, 6.375, 10.01], [8.616, 7.689, 7.544], [5.341, 4.888, 12.157], [0.693, 2.655, 17.977], [0.025, 7.774, 11.001], [2.608, 6.528, 8.674], [7.524, 3.987, 10.67], [9.007, 10.452, 6.094], [2.112, 5.507, 16.284], [2.995, 4.953, 11.135], [8.05, 10.454, 9.912], [4.695, 1.322, 10.907], [3.49, 7.952, 6.555], [5.718, 8.912, 12.693], [9.17, 6.889, 11.483], [9.541, 0.383, 9.917], [2.41, 0.926, 11.937], [8.546, 9.016, 5.342], [7.735, 4.468, 13.235], [6.987, 0.029, 8.694], [0.841, 7.789, 7.199], [8.214, 6.169, 5.572], [1.482, 3.083, 5.968], [0.402, 8.877, 12.026], [2.603, 1.811, 13.296], [6.249, 7.796, 6.261], [5.566, 3.624, 7.217], [2.55, 6.282, 10.282], [6.852, 7.737, 12.476], [2.31, 1.746, 9.446], [2.477, 4.132, 6.736], [10.492, 2.224, 7.911], [6.223, 2.531, 12.623], [3.561, 7.439, 10.77], [3.247, 9.901, 9.787], [3.34, 5.738, 13.776], [5.664, 2.043, 7.529], [4.088, 3.887, 6.588], [4.992, 8.235, 8.588], [3.178, 0.874, 10.467], [6.736, 4.058, 6.168], [1.056, 6.477, 10.91], [9.41, 3.754, 5.985], [3.666, 0.439, 21.644], [9.191, 0.346, 19.582], [2.254, 5.696, 22.129], [4.715, 5.709, 18.917], [2.54, 9.241, 20.039], [8.874, 2.198, 23.608], [8.876, 9.193, 23.61], [2.381, 5.588, 19.967], [1.138, 0.447, 21.843], [6.39, 3.948, 21.844], [0.816, 9.197, 23.655], [5.952, 5.865, 17.247], [10.17, 0.446, 23.236], [7.372, 7.548, 17.96], [4.712, 8.623, 13.892], [2.254, 9.196, 22.129], [4.778, 3.025, 18.162], [8.875, 5.698, 23.611], [2.077, 7.427, 18.158], [8.764, 4.248, 19.529], [7.912, 2.289, 19.863], [7.688, 9.249, 19.992], [7.664, 5.828, 20.063], [5.648, 0.692, 19.02], [3.486, 7.39, 19.504], [6.652, 2.276, 18.066], [8.918, 7.441, 21.651], [3.624, 9.194, 23.602], [8.918, 0.442, 21.652], [0.816, 2.197, 23.656], [7.61, 4.079, 15.223], [4.857, 8.759, 19.03], [8.985, 7.434, 19.464], [6.39, 0.449, 21.843], [3.665, 3.943, 21.646], [1.137, 3.946, 21.841], [4.918, 7.446, 23.23], [10.176, 5.787, 19.689], [7.506, 9.197, 22.136], [2.252, 2.197, 22.128], [8.888, 9.159, 15.96], [6.064, 2.196, 23.657], [7.183, 2.155, 16.094], [0.927, 1.927, 16.55], [5.627, 4.444, 15.894], [4.917, 0.445, 23.229], [10.17, 3.946, 23.235], [4.075, 9.797, 15.471], [10.087, 3.846, 17.99], [1.139, 7.446, 21.842], [6.391, 7.448, 21.845], [3.595, 3.919, 19.504], [4.918, 3.946, 23.23], [6.064, 5.696, 23.658], [9.975, 6.971, 17.48], [6.5, 9.455, 18.241], [6.085, 10.002, 16.273], [7.504, 2.197, 22.135], [3.623, 2.194, 23.599], [3.625, 5.698, 23.6], [0.818, 5.695, 23.655], [10.17, 7.445, 23.235], [10.113, 9.146, 19.23], [1.061, 5.738, 18.019], [3.667, 7.442, 21.644], [7.355, 4.188, 18.033], [0.238, 1.53, 19.045], [8.915, 3.945, 21.652], [7.505, 5.697, 22.137], [6.064, 9.198, 23.657], [3.674, 0.271, 19.326], [2.876, 2.062, 20.003], [3.432, 3.368, 15.941], [3.179, 6.746, 15.362], [8.039, 0.481, 17.894], [3.362, 0.99, 14.498], [4.721, 7.098, 16.381], [7.667, 6.005, 15.849], [9.177, 0.921, 14.591], [8.568, 7.469, 16.382], [2.572, 8.513, 15.454], [9.563, 3.847, 15.122], [0.938, 9.336, 17.094], [10.176, 4.616, 12.115], [3.304, 0.03, 17.357], [7.91, 0.289, 15.799], [2.005, 3.664, 18.195], [5.277, 9.161, 11.14], [10.221, 0.565, 12.112], [10.339, 2.224, 15.079]]}, "structure_after_r2SCAN": {"cell_angstrom": [10.5, 10.5, 29.0], "elements": "O O O Si O O Si O O Si Si Si O O Si Si O Si O Si O Si Si Si O O Si O Si O O O Si Si O O Si O O Si O O Si O O O O O O O O O O Si O Si Si O O Si O O O O O O O O Si O O O O Hf Hf O O O O O O O O Hf Hf O O Hf O O O Hf O O O O Hf Hf O O O O Hf O Hf O O O Hf O Hf Hf O O O O O Hf Hf Hf O O O Hf Hf O O Hf O Hf O O O Hf O Hf O O O O Hf O Hf O Sr Ga O O O O O Ga O O Sr Sr O Ga O O Sr Ga", "tags": "011011110011110001000010000011011101011110111101000011001110011110001010212112212221211212111111112222111222212212111221122122111222221121122211111111111111111111", "positions_angstrom": [[9.99, 1.163, 5.539], [7.414, 0.691, 11.153], [3.643, 3.299, 12.865], [6.334, 0.602, 7.329], [10.407, 8.203, 9.453], [5.869, 10.49, 13.057], [6.812, 3.932, 11.955], [1.25, 2.516, 13.405], [8.33, 4.993, 8.032], [7.31, 4.896, 9.296], [1.165, 2.811, 9.004], [4.31, 8.659, 9.975], [7.952, 8.799, 10.232], [0.493, 3.187, 10.394], [10.016, 8.405, 7.92], [2.273, 7.023, 7.149], [2.165, 5.665, 6.251], [7.788, 7.451, 11.039], [5.89, 4.426, 8.616], [10.462, 2.546, 6.328], [2.137, 4.033, 8.321], [7.879, 7.685, 6.106], [3.964, 4.824, 12.317], [8.198, 4.75, 6.415], [9.816, 9.944, 7.419], [5.176, 10.099, 6.777], [4.969, 8.501, 6.999], [7.59, 0.715, 6.311], [6.027, 1.09, 11.812], [7.137, 6.322, 10.071], [8.616, 7.689, 7.544], [5.515, 4.878, 11.873], [0.962, 2.945, 17.584], [0.093, 7.823, 11.002], [2.608, 6.528, 8.674], [7.621, 3.855, 10.524], [9.007, 10.452, 6.094], [2.439, 5.875, 15.875], [3.09, 4.953, 10.952], [8.065, 10.386, 9.881], [4.793, 1.323, 10.76], [3.49, 7.952, 6.555], [5.777, 8.855, 12.613], [9.266, 6.898, 11.465], [9.522, 0.399, 9.809], [2.514, 0.99, 11.792], [8.546, 9.016, 5.342], [7.873, 4.49, 13.018], [6.987, 0.029, 8.694], [0.841, 7.789, 7.199], [8.214, 6.169, 5.572], [1.482, 3.083, 5.968], [0.432, 8.957, 12.004], [2.733, 1.967, 13.071], [6.249, 7.796, 6.261], [5.566, 3.624, 7.217], [2.589, 6.328, 10.259], [7.014, 7.814, 12.446], [2.39, 1.71, 9.275], [2.477, 4.132, 6.736], [10.492, 2.224, 7.911], [6.313, 2.506, 12.529], [3.602, 7.465, 10.784], [3.287, 9.887, 9.748], [3.62, 5.792, 13.536], [5.664, 2.043, 7.529], [4.088, 3.887, 6.588], [4.992, 8.235, 8.588], [3.265, 0.894, 10.327], [6.736, 4.058, 6.168], [1.142, 6.531, 10.963], [9.41, 3.754, 5.985], [3.97, 0.712, 21.161], [9.482, 0.642, 19.126], [2.557, 5.968, 21.646], [5.028, 5.954, 18.549], [2.82, 9.512, 19.58], [9.178, 2.47, 23.126], [9.18, 9.466, 23.127], [2.656, 5.862, 19.472], [1.442, 0.719, 21.361], [6.693, 4.22, 21.361], [1.12, 9.47, 23.173], [6.241, 6.219, 16.894], [10.474, 0.718, 22.753], [7.676, 7.847, 17.523], [4.798, 8.412, 13.776], [2.558, 9.468, 21.646], [5.084, 3.323, 17.736], [9.179, 5.97, 23.128], [2.299, 7.755, 17.747], [9.077, 4.531, 19.049], [8.161, 2.586, 19.416], [8.001, 9.53, 19.534], [7.952, 6.089, 19.556], [5.936, 0.97, 18.589], [3.778, 7.664, 18.995], [6.915, 2.542, 17.665], [9.221, 7.713, 21.168], [3.928, 9.466, 23.119], [9.222, 0.714, 21.17], [1.119, 2.47, 23.174], [7.871, 4.346, 15.026], [5.183, 9.063, 18.736], [9.303, 7.726, 18.986], [6.694, 0.721, 21.36], [3.968, 4.216, 21.163], [1.44, 4.218, 21.358], [5.221, 7.718, 22.748], [10.461, 6.081, 19.233], [7.81, 9.47, 21.654], [2.556, 2.47, 21.646], [9.169, 9.463, 15.523], [6.367, 2.469, 23.174], [7.36, 2.409, 15.697], [1.037, 2.037, 16.246], [5.873, 4.84, 15.533], [5.221, 0.718, 22.746], [10.474, 4.218, 22.752], [4.32, 10.055, 15.146], [10.405, 4.178, 17.511], [1.443, 7.718, 21.36], [6.695, 7.72, 21.363], [3.868, 4.198, 19.038], [5.221, 4.218, 22.747], [6.368, 5.968, 23.175], [10.255, 7.272, 17.011], [6.775, 9.722, 17.842], [6.37, 10.225, 15.875], [7.808, 2.47, 21.653], [3.926, 2.467, 23.116], [3.928, 5.97, 23.118], [1.121, 5.968, 23.172], [10.474, 7.718, 22.752], [10.409, 9.462, 18.764], [1.354, 6.043, 17.538], [3.97, 7.714, 21.161], [7.723, 4.441, 17.475], [0.459, 1.972, 18.774], [9.219, 4.217, 21.17], [7.809, 5.969, 21.655], [6.368, 9.471, 23.174], [3.972, 0.532, 18.924], [3.149, 2.333, 19.537], [3.732, 3.777, 15.482], [3.543, 7.116, 14.912], [8.327, 0.765, 17.452], [3.476, 1.192, 14.283], [4.908, 7.476, 16.24], [7.912, 6.338, 15.41], [9.314, 1.242, 14.177], [8.849, 7.77, 15.906], [2.771, 8.821, 15.082], [9.844, 4.141, 14.756], [1.149, 9.63, 16.595], [10.341, 4.634, 12.122], [3.623, 0.238, 16.961], [8.122, 0.536, 15.396], [2.311, 3.903, 17.684], [5.376, 9.14, 11.071], [10.378, 0.732, 11.871], [10.504, 2.466, 14.777]]}, "run_times": ["melt and quench of 2 cells with the learned potential PET-MAD, 64 runs (162 atoms): 2,303 to 5,479 s each on 4 vCPUs (AMD EPYC, Intel Xeon).", "r²SCAN relaxation, 128 runs (162 atoms): 106 to 926 s each on 16 vCPUs (AMD EPYC, Intel Xeon).", "HSE06 single point, 4 runs (162 atoms): 407 to 569 s each on 16 vCPUs (AMD EPYC)."]}